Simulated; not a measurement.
{"formula": "Zr2IrGe2", "space_group": "P4/mbm", "property": "optical response and colour of a metal", "method": {"name": "r²SCAN", "program": "dft", "known_error": "In our tests on 21 metals, its reflectance near 633 nm missed the measured one by 4 percentage points in the median, but by 19 to 28 in copper, TiN and AuAl₂, and in an earlier test by 38 in VN."}, "notes": ["The spectrum is that of independent particles, without local fields or spin–orbit coupling. The free electrons' damping isn't calculated, but taken as 0.1 eV. The transitions between bands are smeared by 0.1 eV, and their lifetimes, which would smooth peaks and dips, are left out.", "A reflectance is a flat surface's at normal incidence, and the colour is that of its mirror reflection in daylight. They and ε are means over polarisations. The film is free-standing and has that mean ε, and the sunlight is AM1.5G. The sphere is far smaller than the wavelength, and a value for a range is a mean over photon energy.", "The lowest plasmon is taken as the first energy at which ε₁ rises through zero with an ε₂ under 2, or under 5 if that zero is sharp. The strongest peak of energy loss can lie far higher. Over 8 eV ε₁ often grazes zero, so the plasmon can be many eV wide, and another zero could have counted. Its energy hasn't been tested against measurement."], "structure": {"cell": {"a": 6.4, "c": 4.277}, "sites": [["Zr", "4g", 0.169, 0.669, 0], ["Ir", "2b", 0, 0, 0.5], ["Ge", "4h", 0.3625, 0.8625, 0.5]], "relaxed_in": "r²SCAN", "starting_structure": "a calculated one from the Alexandria database"}, "values": {"unscreened_plasma_energy_of_free_electrons_eV": 2.17, "least_unscreened_plasma_energy_over_polarisations_eV": 1.73, "polarisation_of_plasmon_and_onset": "along c", "lowest_plasmon_eV": 19.21, "interband_onset_eV": null, "reflectance_percent": {"450 nm": 46, "550 nm": 48, "633 nm": 48, "650 nm": 50}, "permittivity_at_633_nm": {"ε1": 11, "ε2": 20}, "interband_ε2": {"0.5 eV": 8.5, "0.75 eV": 17, "1 eV": 22, "1.25 eV": 19, "1.5 eV": 22, "2 eV": 19, "3 eV": 17, "5 eV": 11}, "colour_CIELAB": {"L*": 75, "a*": -1, "b*": 2, "C*": 2}, "sunlight_absorbed_by_an_opaque_piece_percent": 50, "daylight_through_a_10_nm_film_percent": 21, "width_of_hyperbolic_range_eV": 0.01, "absorption_of_a_small_sphere_in_water_um2_per_um3": {"400 to 700 nm": 10, "700 to 1350 nm": 3.4}, "mean_interband_ε2_from_800_to_2500_nm": 19}, "ground_state": {"method": "r²SCAN", "program": "dft", "energy_above_hull_meV_per_atom": 42, "magnetic_order": "none"}, "notes_on_the_results": {"notes": ["The free electrons' plasma energy is 2.17 eV (1.7 across c and 2.9 along c). The plasmon is given for light polarised along c, where the crystal conducts best. That polarisation's ε₁ first rises through zero at 0.48 eV, but with an ε₂ of 15 that is too damped to count as a plasmon. The lowest zero that is sharp, or has little loss, is the plasmon at 19.21 eV.", "Up to 8 eV, the mean ε₂ of the transitions between bands has a local peak of 22 at 1.7 eV. For light polarised along c, the ε₂ of the transitions between bands is already over 1 at 0.3 eV, the lowest energy that is looked at, so no onset is given. A clear window, in which it stays under 1 just above the plasmon, is looked for only where the plasmon lies under 5 eV.", "At 633 nm, depending on the polarisation, it reflects 51% across c and 43% along c, a contrast of 8 points.", "The absorption of a small sphere of it in water has no strong, clear peak between 0.5 and 5 eV, but rises to 35 μm² per μm³ by 5 eV. The sphere's plasmon needs ε₁ near −3.5 and a small ε₂.", "From 5.87 eV to 6.86 eV, ε₁ is negative for one polarisation and positive for another, and that is the widest of several such stretches. But to count as hyperbolic it has to be larger in size than ε₂ in both, and no such range is 0.05 eV wide. Within that stretch it comes nearest at 6.48 eV, where ε is −3.5 + 11i across c and 2.7 + 11i along c."]}, "run_times": {"this_property": ["r²SCAN single point with independent-particle optics (10 atoms, 320 k-points, 80-point k-mesh for the optics, 152 bands, k·p interpolation between the k-points): 1.7 min on 4 vCPUs (Intel Xeon)."]}}